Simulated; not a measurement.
{"formula": "LaO2", "space_group": "P-1", "property": "electric field gradients and quadrupole couplings", "method": {"name": "r²SCAN", "program": "dft", "known_error": "In our tests on 74 crystals, none a known magnet or with a U, 83 quadrupole couplings lay typically 10% from the measured ones, but small ones can be far off, and in four salts with nearly degenerate d orbitals Fe's Mössbauer splittings were mostly 1.6 to 3 times too large."}, "notes": ["The gradients are for atoms at rest. Vzz is the tensor's principal value of largest size. A coupling is the size of eQVzz/h, for the isotope's tabulated quadrupole moment Q (Stone, IAEA, INDC(NDS)-0833, 2021). A site's number counts its element's sites in the structure's order.", "The gradients are those of the magnetic state, whose order, uneven filling of the orbitals or slight distortion can give a site a gradient or an asymmetry that the structure's symmetry forbids. Where it makes a site's atoms differ, the largest is given. An NQR line leaves out the hyperfine field of that order, which would split it.", "The remaining notes are on the crystal's structure and ground state.", "Where the moments lie on non-metals, the gap in r²SCAN can be far narrower than a hybrid functional's.", "r²SCAN can choose the wrong magnetic order, or give one to a crystal that really has none."], "caution": "Some of these results are doubtful; see the notes after them.", "structure": {"cell": {"a": 3.952, "b": 6.009, "c": 7.028, "alpha": 67.08, "beta": 74.56, "gamma": 88.49}, "sites": [["La", "1a", 0, 0, 0], ["La", "2i", 0.3592, 0.4173, 0.2987], ["O", "2i", 0.1306, 0.96, 0.5447], ["O", "2i", 0.159, 0.3787, 0.6793], ["O", "2i", 0.4868, 0.2302, 0.0439]], "relaxed_in": "r²SCAN", "starting_structure": "a calculated one from the Alexandria database"}, "values": {"sites": {"La1": {"Vzz_1e21_V_per_m2": 27.8, "asymmetry": 0.22, "Vzz_axis": "at 70° to its shortest bond (to O)", "isotope": "139La", "quadrupole_coupling_size_MHz": 138, "highest_NQR_line_MHz": 29.5}, "La2": {"Vzz_1e21_V_per_m2": 12.9, "asymmetry": 0.97, "isotope": "139La", "quadrupole_coupling_size_MHz": 64.1, "highest_NQR_line_MHz": 12.3}, "O1": {"Vzz_1e21_V_per_m2": 22.8, "asymmetry": 1.0, "isotope": "17O", "quadrupole_coupling_size_MHz": 14.1, "highest_NQR_line_MHz": 3.74}, "O2": {"Vzz_1e21_V_per_m2": 1.17, "asymmetry": 0.3, "isotope": "17O", "quadrupole_coupling_size_MHz": 0.722, "highest_NQR_line_MHz": 0.213}, "O3": {"Vzz_1e21_V_per_m2": 1.32, "asymmetry": 0.57, "isotope": "17O", "quadrupole_coupling_size_MHz": 0.815, "highest_NQR_line_MHz": 0.231}}}, "ground_state": {"method": "r²SCAN", "program": "dft", "energy_above_hull_meV_per_atom": 70, "magnetic_order": "ferromagnetic", "kind_of_order_is_decided_in_this_method": false}, "notes_on_the_results": {"notes": ["Where the asymmetry is near 1, Vzz's sign and axis say little.", "The remaining notes are on the crystal's structure and ground state.", "The crystal lies 70 meV per atom above another structure of this formula, one built by analogy with a form of NdO₂, in space group C2/m.", "The magnetic order is undecided, since the lowest states are too close to rank with confidence.", "The gap depends on the order: in r²SCAN and on the same k-points, another state, with opposed spins and no net moment, has a gap that is 0.08 eV wider."]}, "run_times": {"this_property": ["r²SCAN single point with electric field gradients (9 atoms, 324 k-points, spin-polarised): 29 s on 16 vCPUs (AMD EPYC)."]}}